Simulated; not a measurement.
{"formula": "CoZn3", "space_group": "I4/mmm", "property": "magnetic ground state among collinear orders", "method": {"name": "r²SCAN", "program": "dft", "known_error": "On metals of V to Ni other than oxides and halides in our tests, it told rightly whether a magnet has a net moment or is an antiferromagnet in 82 of 96, made strong magnets' net moments 14% too large on average, and gave moments to 13 of 22 that have no magnetic order. Its competing phases and elements may have used any of our builds. Put on one zero, their energies agreed within 0.13 meV per atom in nine of ten, but about one magnetic run in fifty ended in another state."}, "notes": ["The moments are spins alone, and a site's is that within a sphere whose radius is about 0.4 of its atom's shortest bond.", "r²SCAN puts the magnetic metals Cr, Fe and Co too low in energy beside many of their compounds, so one that has been made can seem unstable, most of all where that element is among its competing phases.", "Plain r²SCAN's moments in the antiferromagnetic metals that we tested were about right where the measured ones are large, but 1 to 2 μB too high where those are about 2 μB or less. Plain r²SCAN also gives moments, small or large, to many metals that have no magnetic order."], "caution": "Some of these results are doubtful; see the notes after them.", "values": {"magnetic_order": "antiferromagnetic", "kind_of_order_is_decided_in_this_method": false, "net_moment_μB_per_formula_unit": 0.0, "site_moments_μB": {"Co": [1.36, -1.36]}, "list_of_orders": [{"order": "the ground state's order (spins opposed in all of the Co–Co pairs at 3.43 Å, all at 3.74 Å and half at 4.62 Å)", "energy_meV_per_magnetic_atom": -39}, {"order": "spins opposed in none of the Co–Co pairs at 3.43 Å, all at 3.74 Å and half at 4.62 Å", "energy_meV_per_magnetic_atom": -7.3}, {"order": "parallel spins (1.6 μB on Co)", "energy_meV_per_magnetic_atom": 0}, {"order": "spins opposed in none of the Co–Co pairs at 3.43 Å, none at 3.74 Å and all at 4.62 Å", "energy_meV_per_magnetic_atom": 29}]}, "structure": {"cell": {"a": 3.742, "c": 14.452}, "sites": [["Co", "4e", 0, 0, 0.1188], ["Zn", "4c", 0, 0.5, 0], ["Zn", "4d", 0, 0.5, 0.25], ["Zn", "4e", 0, 0, 0.3721]], "relaxed_in": "r²SCAN", "starting_structure": "a calculated one from the Alexandria database"}, "ground_state": {"method": "r²SCAN", "program": "dft", "energy_above_hull_meV_per_atom": 39}, "notes_on_the_results": {"notes": ["By their coarse meshes of k-points, the list's energies can be several meV off.", "Another structure of this formula, one from the Materials Project in space group I4/mmm too but with its atoms arranged differently, lies 5 meV per atom below the crystal.", "The magnetic order is undecided, since the lowest states are too close to rank with confidence. One of them has a net moment of 1.6 μB per formula unit, and the values are for another. Spins are opposed in all of the Co–Co pairs at 3.43 Å and in all at 3.74 Å.", "This is the lowest state found from 16 collinear starts. The list's distances and energies, per Co, are from rougher runs with fewer k-points, on one structure close to the final one. With the two compared states relaxed and with the full k-points, this state lies 2.2 meV per Co below parallel spins. The list leaves out further states, from +49 up."]}}